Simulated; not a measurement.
{"formula": "Cu3(AsO4)2", "space_group": "P-1", "property": "altermagnetism and spin splitting", "method": {"name": "r²SCAN", "program": "dft", "known_error": "Its classing of a given order agreed with a second analysis for all 137 antiferromagnets in our tests, so it is as sure as the calculated order and structure."}, "notes": ["The remaining notes are on the crystal's structure and ground state.", "r²SCAN can choose the wrong magnetic order, or give one to a crystal that really has none."], "caution": "The crystal's structure or ground state is in some doubt; see the notes after the results.", "values": {"is_altermagnet": false, "largest_spin_moment_within_a_sphere_μB": 0.69}, "structure": {"cell": {"a": 5.039, "b": 5.499, "c": 6.345, "alpha": 71.34, "beta": 86.72, "gamma": 68.28}, "sites": [["Cu", "1a", 0, 0, 0], ["Cu", "2i", 0.2623, 0.1998, 0.3286], ["As", "2i", 0.3616, 0.346, 0.7824], ["O", "2i", 0.1424, 0.6636, 0.6394], ["O", "2i", 0.2159, 0.2126, 0.0234], ["O", "2i", 0.315, 0.6551, 0.1609], ["O", "2i", 0.3791, 0.1234, 0.6376]], "relaxed_in": "r²SCAN", "starting_structure": "a calculated one from the Materials Project"}, "ground_state": {"method": "r²SCAN", "program": "dft", "energy_above_hull_meV_per_atom": 0, "magnetic_order": "antiferromagnetic"}, "notes_on_the_results": {"notes": ["In the calculated order, spins are opposed in all of the Cu2–Cu2 pairs at 2.99 Å and in all of the Cu1–Cu2 pairs at 3.19 Å. An element's sites are numbered as they come in the structure. The real crystal's pattern can be another.", "It isn't an altermagnet, since a translation takes one spin's atoms to the other's, which makes the two spins' bands the same at every k-point. None of the orders that were searched is one.", "The remaining notes are on the crystal's structure and ground state.", "Without a U, the gap in r²SCAN of a compound with moments on an open d shell can be several times too narrow."]}}